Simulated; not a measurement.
{"formula": "Rb2CeSnTe4", "space_group": "P2/m", "property": "magnetic ground state among collinear orders", "method": {"name": "r²SCAN+rVV10", "program": "dft", "known_error": "On compounds of Ce, Yb and the actinides in our tests, it told rightly whether a magnet has a net moment or is an antiferromagnet in 29 of 41, and gave moments to 30 of 43 that have no magnetic order. Its competing phases and elements may have used any of our builds. Put on one zero, their energies agreed within 0.13 meV per atom in nine of ten, but about one magnetic run in fifty ended in another state."}, "notes": ["The moments are spins alone, and a site's is that within a sphere whose radius is about 0.4 of its atom's shortest bond.", "A label such as Te2 counts that element's sites, in the structure's order.", "The values with spin–orbit coupling rest on a further run, with no atom moved and the spins started along c. All the others leave it out. A small change in Ce's spin doesn't show that the coupling matters little.", "The polarisation is averaged over about 0.1 eV.", "r²SCAN leaves the 4f electron of trivalent Ce at the Fermi level, which can make an insulator a metal. A partly filled 4f shell has several states in r²SCAN, and a calculation can end in one that is up to 0.1 eV per atom above the lowest.", "r²SCAN+rVV10 can give a metal moments that are too large, or that the real one lacks, and can choose the wrong order.", "The moment on Ce is the spin alone, without the orbital moment, which opposes the spin and is usually larger."], "caution": "Some of these results are doubtful; see the notes after them.", "values": {"magnetic_order": "ferromagnetic", "kind_of_order_is_decided_in_this_method": false, "net_moment_μB_per_formula_unit": 1.03, "magnetisation_T": 0.039, "site_moments_μB": {"Ce": 0.86, "Sn": 0.04, "Te2": 0.03}, "with_spin_orbit": {"sizes_of_spin_moments_μB": {"Ce": 0.74}, "net_spin_moment_μB_per_formula_unit": 0.48}, "without_it_on_the_same_k_points": {"sizes_of_spin_moments_μB": {"Ce": 0.85}, "net_spin_moment_μB_per_formula_unit": 0.91}, "list_of_orders": [{"order": "parallel spins", "energy_meV_per_magnetic_atom": 0}, {"order": "spins opposed in none of the Ce–Ce pairs at 4.54 Å, none at 7.98 Å and all at 8.82 Å", "energy_meV_per_magnetic_atom": 0.0}, {"order": "spins opposed in half of the Ce–Ce pairs at 4.54 Å, all at 7.98 Å and none at 8.82 Å", "energy_meV_per_magnetic_atom": 0.1}, {"order": "spins opposed in none of the Ce–Ce pairs at 4.54 Å, all at 7.98 Å and none at 8.82 Å", "energy_meV_per_magnetic_atom": 2.3}, {"order": "spins opposed in all of the Ce–Ce pairs at 4.54 Å, all at 7.98 Å and none at 8.82 Å", "energy_meV_per_magnetic_atom": 14.3}]}, "structure": {"cell": {"a": 7.991, "b": 4.535, "c": 8.827, "beta": 107.04}, "sites": [["Rb", "1a", 0, 0, 0], ["Rb", "1e", 0.5, 0.5, 0], ["Ce", "1f", 0, 0.5, 0.5], ["Sn", "1g", 0.5, 0, 0.5], ["Te", "2m", 0.2386, 0, 0.7042], ["Te", "2n", 0.2696, 0.5, 0.2994]], "relaxed_in": "r²SCAN+rVV10", "starting_structure": "a calculated one from the Alexandria database"}, "ground_state": {"method": "r²SCAN+rVV10", "program": "dft", "energy_above_hull_meV_per_atom": 57}, "notes_on_the_results": {"notes": ["By their coarse meshes of k-points, the list's energies can be several meV off.", "The magnetic order is undecided, since the lowest states are too close to rank with confidence. One of them has opposed spins and no net moment, and the values are for another.", "No state is clearly lower than this one, of those found from ten collinear starts. The list's distances and energies, per Ce, are from rougher runs with fewer k-points, on the structure relaxed from parallel spins. With the two compared states relaxed and with the full k-points, the best other state lies 0.2 meV per Ce lower. That is so slight that parallel spins are shown by convention. The list leaves out further states, from +3.3 up.", "It isn't a half-metal: the majority spin has a gap of 0.71 eV, but the Fermi level lies 0.11 eV below it.", "Spin–orbit coupling takes the ground state's density of states at the Fermi level from 1.12 to 0.58 per eV per atom. So large a change may come from a sharp peak, and is then unreliable."]}}